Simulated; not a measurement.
{"formula": "Ti3VN4", "space_group": "Pm-3m", "property": "dilute substitutional solute", "of": {"solute": "As"}, "method": {"name": "r²SCAN supercell, relaxed in a fixed cell and corrected for its strain", "program": "dft", "known_error": "In pure non-magnetic metals, plain r²SCAN missed 22 measured heats of solution by 0.13 eV on average and up to 0.5, 32 changes of volume by 0.6 Å³ and up to 3.8, with transition metals' the worst, and 18 bindings with a vacancy by 0.07 eV and up to 0.2, and all three heats at saturation were 0.3 to 0.7 eV too high; no compound was checked; no magnet was checked in this functional."}, "notes": ["One atom of As took the place of one of N or V or Ti in an antiferromagnetic supercell of 96 atoms that repeats every 10.3 Å, and the atoms were relaxed in the fixed cell. Each of four unlike sites was calculated.", "No site between the atoms was calculated. Each relaxation kept its starting symmetry, so a lower form with less would have been missed. Zero-point motion and the entropy of vibrations are left out.", "An element's sites are numbered in the order in which the structure lists them.", "The remaining notes are on the crystal's structure and ground state.", "r²SCAN can give a metal moments that are too large, or that the real one lacks, and can choose the wrong order."], "caution": "Some of these results are doubtful; see the notes after them.", "values": {"replaces": "N", "site": ["N", "3d", 0.5, 0, 0], "heat_of_solution_from_its_element_eV": 3.75, "chemical_potential_of_the_replaced_atom_for_that_heat_from_its_element_eV": -2.14, "replaces_at_saturation": "V", "heat_of_solution_at_saturation_eV": 4.28, "change_of_volume_Å3_per_solute_atom": 14.3}, "structure": {"cell": {"a": 4.22}, "sites": [["Ti", "3c", 0, 0.5, 0.5], ["V", "1a", 0, 0, 0], ["N", "1b", 0.5, 0.5, 0.5], ["N", "3d", 0.5, 0, 0]], "relaxed_in": "r²SCAN", "starting_structure": "an ordered model of a disordered alloy, made by putting other elements into a structure from the Materials Project or the Crystallography Open Database and relaxing it with the learned potential PET-OMat"}, "ground_state": {"method": "r²SCAN", "program": "dft", "energy_above_hull_meV_per_atom": 1, "magnetic_order": "antiferromagnetic"}, "notes_on_the_results": {"notes": ["Its heat of solution on N2 is 3.75 eV, counted from black As (space group Cmce, not its usual form). That is for the growth of the host that favours the solute most, with a chemical potential, counted from the element at 0 K, of −2.14 eV for N, in equilibrium with solid TiN from the Materials Project and solid V₂N from the Materials Project. It would be 4.08 eV on N1, 4.28 eV on V and 4.33 eV on Ti, in the growth that favours each. So those differences aren't site preferences. In a growth in which the host is poorest in N, the As prefers the site of N2 to that of V by 1.64 eV. In a growth in which the host is poorest in V, the As prefers the site of V to that of Ti by 0.05 eV. In a growth in which the host is poorest in Ti, the As prefers the site of V to that of Ti by 0.05 eV. At saturation the heat on V is 4.28 eV, with chemical potentials, counted from the elements at 0 K, of 0.00 eV for As and −1.68 eV for V, in equilibrium with elemental As, N₂ gas at 1000 K and 1 bar and solid TiN from the Materials Project. The higher that is, the less dissolves.", "Relaxing moves the nearest atoms: 4 Ti by 0.22 Å outwards on average; 2 V by 0.21 Å outwards on average. By the cell's stress and the host's bulk modulus, each atom of As would swell the crystal by 14.3 Å³, or 152% of a mean atom's volume. For the fixed cell's strain, 0.13 eV has been taken off its energy there. For so large a misfit, larger cells changed the heats by up to 0.2 eV in our tests. The As has next to no moment."]}, "run_times": {"this_property": ["Choice of a supercell: 2 s on 16 vCPUs (AMD EPYC).", "r²SCAN single point, 5 runs (spin-polarised): from 32 s (16 atoms, 1,152 k-points) to 10 min (96 atoms, 192 k-points) on 16 vCPUs (AMD EPYC), summing to 18 min.", "r²SCAN single point, 2 runs (96 atoms, 192 k-points, spin-polarised): 5.5 to 24 min each on 32 vCPUs.", "r²SCAN relaxation in a fixed cell, 8 runs (96 atoms, 3×3×3 k-mesh, spin-polarised): from 90 s (4 steps) to 5.4 min (6 steps) on 16 vCPUs (AMD EPYC), summing to 29 min.", "Together these used 28 vCPU-hours.", "Its runs, timed or not, include those on the perfect crystal, but not any shared ones behind its elements' energies and its competing phases."]}}